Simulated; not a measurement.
{"formula": "BaGaB4O8(OH)·H2O", "space_group": "P-1", "property": "orbital make-up of the electronic states", "method": {"name": "r²SCAN, with Löwdin's projections of the states", "program": "our DFT code", "known_error": "In our tests on 61 crystals, our DFT code and VASP agreed within 0.05 eV on a centre and 1 point on a share nine times in ten, but another choice of orbitals often changes a share by 10 to 60% of itself, and typically moves a centre by 0.1 eV, or by 0.3 for an early metal's d and 0.7 for a metal's p."}, "notes": ["Our DFT code projects the states on free atoms' orbitals, made orthogonal by Löwdin's method, and our own script averages over energy, so counts and shares are approximate.", "A shell's centre is the mean energy of the middle 80% of its filled states, over all its element's atoms, and its marks are the means around their 10% and 90% points. Its count includes its share of the bonds, so a formally empty shell has one too.", "What a shell has below the lowest energy that is counted, as in the 2s bands of N, O and F, is left out, so its count can be short.", "Energies are from the valence-band top, and states are counted down to −12 eV, or −17 for Ba 5p and Ga 4s. A shell may have gaps between its marks, so its centre is a mean and needn't be a level. Weight in a distant band can pull a mark far out, and the centre too.", "The shares of the highest filled and the lowest empty state are means over any states that are degenerate with them. Those within 0.3 eV can differ, since a flatter band nearby can outweigh that state.", "The empty d shell of Ba is projected on for the shares, and not for the counts.", "The d shell of Ba is wide enough to take in part of the neighbours' states, so its weight in the filled states can be too high.", "These states are calculated without spin–orbit coupling, which would split Ba 5p.", "The remaining notes are on the crystal's structure and ground state.", "The gap in r²SCAN is typically 20 to 30% too narrow, by our tests."], "caution": "Some of these results are doubtful; see the notes after them.", "structure": {"cell": {"a": 7.092, "b": 7.143, "c": 9.865, "alpha": 106.91, "beta": 91.11, "gamma": 119.21}, "sites": [["Ba", "2i", 0.0793, 0.2934, 0.2065], ["Ga", "2i", 0.3918, 0.9098, 0.1184], ["H", "2i", 0.1416, 0.3301, 0.5282], ["H", "2i", 0.152, 0.1066, 0.4706], ["H", "2i", 0.3786, 0.8253, 0.4042], ["B", "2i", 0.0632, 0.2513, 0.8556], ["B", "2i", 0.2993, 0.6002, 0.7941], ["B", "2i", 0.3741, 0.7619, 0.5902], ["B", "2i", 0.4421, 0.3664, 0.8454], ["O", "2i", 0.0893, 0.4311, 0.8208], ["O", "2i", 0.086, 0.1856, 0.446], ["O", "2i", 0.118, 0.8904, 0.1025], ["O", "2i", 0.2333, 0.2043, 0.856], ["O", "2i", 0.2471, 0.5945, 0.6471], ["O", "2i", 0.3164, 0.6969, 0.4422], ["O", "2i", 0.3664, 0.8247, 0.8987], ["O", "2i", 0.379, 0.6433, 0.1197], ["O", "2i", 0.4613, 0.028, 0.3281], ["O", "2i", 0.47, 0.5428, 0.8034]], "relaxed_in": "r²SCAN", "starting_structure": "a measured one from the Crystallography Open Database"}, "values": {"filled_shells": {"Ba 5p": {"electrons_per_atom": 5.9, "centre_eV": -9.97, "lower_mark_eV": -10.0, "upper_mark_eV": -8.6}, "Ga 4s": {"electrons_per_atom": 0.5, "centre_eV": -5.9, "lower_mark_eV": -7.7, "upper_mark_eV": -2.7}, "Ga 4p": {"electrons_per_atom": 0.8, "centre_eV": -3.74, "lower_mark_eV": -6.1, "upper_mark_eV": -1.3}, "H 1s": {"electrons_per_atom": 0.4, "centre_eV": -6.35, "lower_mark_eV": -7.3, "upper_mark_eV": -3.3}, "B 2p": {"electrons_per_atom": 1.1, "centre_eV": -4.62, "lower_mark_eV": -7.3, "upper_mark_eV": -2.2}, "O 2p": {"electrons_per_atom": 5.0, "centre_eV": -2.78, "lower_mark_eV": -6.9, "upper_mark_eV": -0.5}}, "shares_within_0.3_eV_of_the_valence_band_top_percent": {"O 2p": 96, "Ba 5d": 1, "B 2p": 1, "the rest": 2}, "shares_within_0.3_eV_of_the_conduction_band_bottom_percent": {"H 1s": 14, "Ga 4s": 9, "O 2p": 5, "Ba 5d": 2, "B 2p": 2, "Ga 4p": 1, "the rest": 68}, "shares_of_the_highest_filled_state_percent": {"O 2p": 96, "the rest": 3}, "shares_of_the_lowest_empty_state_percent": {"H 1s": 13, "Ga 4s": 8, "O 2p": 3, "Ba 5d": 2, "B 2p": 1, "Ga 4p": 1, "the rest": 72}}, "ground_state": {"method": "r²SCAN", "program": "our DFT code", "energy_above_hull_meV_per_atom": 1, "magnetic_order": "none"}, "notes_on_the_results": {"notes": ["The highest energy at which Ba 5p holds most of the states is −9.89 eV, and the next band begins 1.45 eV above that.", "The rest of the states lies in shells that aren't named, such as most elements' outer s, or in no orbital, as between the atoms. At the conduction-band bottom it is so large that the named shells are a poor description. Most metals' empty p shells aren't projected on, so their neighbours' counts and shares take in part of that weight."]}, "run_times": {"this_property": ["Our DFT code, r²SCAN single point with density of states, 2 runs (38 atoms, 60 k-points, 540-point k-mesh for the density of states): 84 s to 1.9 min each on 16 vCPUs (AMD EPYC).", "Of these, the runs added for the analysis of the shells (methods run: r²SCAN) used 31 vCPU-minutes.", "Of these, the runs added for the analysis of the band edges (methods run: r²SCAN) used 22 vCPU-minutes.", "A calculation may also rest on runs that weren't added for it."]}}